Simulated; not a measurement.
{"formula": "CoO", "space_group": "R-3m", "property": "magnetic ordering temperature, exchange couplings and magnons", "method": {"name": "r²SCAN linear response, with a classical Monte Carlo", "program": "The DFT code and UppASD 6.0.2"}, "notes": ["The spins are turned slightly, with all the electrons free to relax, and the energy is mapped on E = −Σ J e·e over pairs of unit vectors, so a positive J favours parallel spins.", "The magnons are from linear spin-wave theory without anisotropy.", "The response leaves out the U with which the crystal was relaxed.", "The Curie–Weiss temperature is much rougher than an ordering temperature, and can have the wrong sign where couplings compete.", "A coupling's neighbours are the number of such pairs that an atom of its first site has, on average.", "With the same couplings, quantum spins S would have mean-field and Curie–Weiss temperatures (S + 1)/S times as large as these classical ones.", "The remaining notes are on the crystal's structure and ground state.", "In our tests on oxides, the gap in r²SCAN with a U missed measured ones by 0.5 eV on average, and was about as often too wide as too narrow.", "r²SCAN+U can choose the wrong magnetic order, or give one to a crystal that really has none.", "With a U, an order of the d orbitals can distort a crystal far more than it really does."], "caution": "The crystal's structure or ground state is in some doubt; see the notes after the results.", "values": {"neel_temperature_K": 367, "mean_field_temperature_K": 447, "curie_weiss_temperature_K": -142, "model_keeps_the_order": true, "magnon_bandwidth_meV": 94, "fastest_magnon_speed_km_per_s": 25, "slowest_magnon_speed_km_per_s": 20, "mean_spins_with_what_they_induce_μB": {"Co": 2.88}, "chief_couplings": [{"pair": "Co–Co", "distance_Å": 3.0, "neighbours": 6, "spins": "opposed", "J_meV": 3.2}, {"pair": "Co–Co", "distance_Å": 3.03, "neighbours": 6, "spins": "parallel", "J_meV": 6.6}, {"pair": "Co–Co", "distance_Å": 4.26, "neighbours": 6, "spins": "opposed", "J_meV": -15.9}]}, "measured": ["The measured magnetic order is antiferromagnetic, in a type-II pattern, at 6 K, by elastic neutron scattering, on a single crystal (Yamani et al., arXiv:1003.4166, 2010).", "The measured Néel temperature is 289 K, by heat capacity, on a single crystal (Kant et al., arXiv:0809.0997, 2008).", "A real order can be non-collinear, or repeat over a longer distance than any of the few arrangements that are calculated.", "Measured on CoO (Fm-3m): Curie-Weiss temperature -330 K (fcc magnetic ion lattice).", "Measured on CoO (MgO type, Fm-3m): Curie-Weiss temperature -330 K.", "Measured on CoO (rocksalt, Fm-3m): Néel temperature 291 K (bulk, approximate).", "Measured on CoO (cubic, Fm-3m): Néel temperature 291 K.", "Measured on CoO (Fm-3m): Néel temperature 291 K (bulk)."], "structure": {"cell": {"a": 3.025, "c": 7.321}, "sites": [["Co", "3a", 0, 0, 0], ["O", "3b", 0, 0, 0.5]], "relaxed_in": "r²SCAN+U (U = 2.3 eV on Co)", "starting_structure": "a measured one from the Crystallography Open Database"}, "ground_state": {"method": "r²SCAN+U", "program": "dft", "energy_above_hull_meV_per_atom": 0, "magnetic_order": "antiferromagnetic"}, "notes_on_the_results": {"notes": ["In this calculation it is an insulator.", "All of one atom's couplings add up to: Co +116 meV. In such a sum each counts as positive where it favours this order. The model fades them out between 7 and 14 Å, and each sum is of the faded ones, though the chief couplings are given whole. In the model, parallel spins lie 76 meV per spin above this order, with the structure held.", "In the model this order is stable against every small turn, so no spiral, canting or other order lies lower.", "The response is on a k-mesh of 864 points, with a smearing of 0.05 eV.", "The remaining notes are on the crystal's structure and ground state.", "The crystal's structure is within 0.1 Å of space group Fm-3m.", "The crystal's relaxation began in space group Fm-3m with 2 atoms in the primitive cell, and didn't keep that symmetry.", "The lowest calculated mixture of competing phases rests on the fitted energy of Co, with which that metal's compounds are usually off by 0.1 eV for each of its atoms, and seldom by over 0.3. Alloys and other metal-rich compounds of Co are left out in r²SCAN+U, and one of them might lower the mixture."]}, "run_times": {"this_property": ["r²SCAN single point (4 atoms, 392 k-points, spin-polarised, light settings): 4 s on 4 vCPUs (AMD EPYC).", "r²SCAN single point with exchange couplings (4 atoms, 864 k-points, spin-polarised): 3.1 min on 4 vCPUs (Intel Xeon).", "UppASD, classical Heisenberg Monte Carlo temperature scan with the model's ground state and spin waves (2 spins and 602 couplings per cell, supercells of some thousands of spins): 3.7 min on 2 vCPUs (AMD EPYC).", "Together these used 20 vCPU-minutes."]}}